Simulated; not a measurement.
{"formula": "Ba2PtGaN", "space_group": "P2_1/m", "property": "relaxed structure and formation energy", "method": {"name": "r²SCAN+rVV10", "program": "our DFT code"}, "notes": ["A learned potential took the relaxation's first steps, and DFT finished it. No distortion of lower symmetry was looked for, except any that an order of spins or orbitals brings, so the crystal may be unstable against one.", "The values with spin–orbit coupling rest on a further run, with no atom moved. All the others leave it out. In our tests on six compounds, our DFT code and VASP differed by 0.01 eV per atom on average in the coupling's effect on the formation energy.", "The hull is built from a list of measured and predicted phases of these elements, in the same method. Most of those were relaxed by a learned potential and then loosely by DFT, which in a few left the potential's cell as it was.", "In our tests the cohesive energies of 22 transition metals missed by 0.4 eV per atom on average, and a compound carries its elements' errors in proportion.", "The states at the Fermi level are averaged over about 0.1 eV.", "A label such as Ba1 counts that element's sites, in the structure's order.", "The formation energy is relative to bcc Ba, fcc Pt, α-Ga and N₂ molecules.", "Our list of phases has no other structure of this formula, so none was compared."], "caution": "Some of these results are doubtful; see the notes after them.", "structure": {"cell": {"a": 6.402, "b": 4.613, "c": 8.341, "beta": 107.7}, "sites": [["Ba", "2e", 0.1006, 0.25, 0.3533], ["Ba", "2e", 0.2475, 0.25, 0.9791], ["Pt", "2e", 0.6135, 0.25, 0.3652], ["Ga", "2e", 0.5387, 0.25, 0.6808], ["N", "2e", 0.8261, 0.25, 0.8428]], "relaxed_in": "r²SCAN+rVV10", "before_relaxation": {"source": "a calculated one from the Alexandria database", "space_group": "P2_1/m", "cell": {"a": 6.866, "b": 4.398, "c": 9.454, "beta": 110.41}, "sites": [["Ba", "2e", 0.1657, 0.25, 0.376], ["Ba", "2e", 0.2217, 0.25, 0.9726], ["Pt", "2e", 0.6543, 0.25, 0.3056], ["Ga", "2e", 0.5209, 0.25, 0.733], ["N", "2e", 0.8142, 0.25, 0.8307]]}}, "values": {"formation_energy_eV_per_atom": -0.802, "energy_above_hull_meV_per_atom": 22, "cohesive_energy_eV_per_atom": 4.48, "band_gap_eV": 0.0, "states_at_fermi_level_per_eV_per_atom": 0.24, "unenhanced_sommerfeld_coefficient_mJ_per_K2_per_mol_of_atoms": 0.56, "density_g_per_cm3": 7.83, "volume_Å3_per_atom": 23.47, "magnetic_order": "none", "formation_energy_with_spin_orbit_eV_per_atom": -0.782, "band_gap_with_spin_orbit_eV": 0.0, "states_at_fermi_level_with_spin_orbit_per_eV_per_atom": 0.26, "dimensions_of_bonding": 3, "is_polar": false, "nearest_neighbours_Å": {"Ga–N": 1.92, "Pt–Ga": 2.49, "Ba–N": 2.59}, "neighbours": {"Ba1": "2 N at 2.95 Å, 4 Pt (1 at 3.15, 1 at 3.25 and 2 at 3.40 Å) and 3 Ga (1 at 3.27 and 2 at 3.34 Å)", "Ba2": "3 N (1 at 2.59 and 2 at 2.86 Å), 1 Pt at 3.36 Å, 1 Ba at 3.52 Å and 3 Ga (1 at 3.53 and 2 at 3.59 Å)", "Pt": "3 Ga (2 at 2.49 and 1 at 2.82 Å, the nearest two 136° apart) and 5 Ba at 3.15 to 3.40 Å", "Ga": "1 N at 1.92 Å, 3 Pt (2 at 2.49 and 1 at 2.82 Å) and 6 Ba at 3.27 to 3.59 Å", "N": "1 Ga at 1.92 Å and 5 Ba (1 at 2.59, 2 at 2.86 and 2 at 2.95 Å) [NGaBa₅ octahedron, uneven bonds, angles 75 to 108°]"}, "shortest_distances_of_other_pairs_Å": {"Ga–Ga": 3.71, "Pt–Pt": 3.8}, "lowest_mixture_of_other_formulas": [{"formula": "Ba3GaN3", "space_group": "P6_3/m", "share_of_atoms": 0.467, "formation_energy_eV_per_atom": -0.756, "structure_is_from": "the Materials Project"}, {"formula": "BaPtGa", "space_group": "P2_13", "share_of_atoms": 0.4, "formation_energy_eV_per_atom": -0.892, "structure_is_from": "OQMD"}, {"formula": "BaPt", "space_group": "P6_3/mmc", "share_of_atoms": 0.133, "formation_energy_eV_per_atom": -0.852, "structure_is_from": "the Materials Project"}], "energy_above_that_mixture_meV_per_atom": 22}, "notes_on_the_results": {"notes": ["The crystal's relaxation moved far from the starting structure.", "Through its 2 N, Ba1 shares an edge with 1 Ba, and corners with 6 Ba (Ba–N–Ba 86 to 178°). Through its 3 N, Ba2 shares edges with 3 Ba, and corners with 6 Ba (Ba–N–Ba 86 to 178°). That count leaves out Pt and Ga.", "No moments survive from a start with parallel spins.", "Its electrons could fill whole bands, but these overlap the next by at least 0.87 eV."], "on_the_method": {"known_error": "On compounds with a large volume per atom in our tests, it missed measured formation enthalpies by 0.06 eV per atom and volumes by 1.7% on average. Its competing phases and elements may have used any of our builds. Put on one zero, their energies agreed within 0.13 meV per atom in nine of ten, but about one magnetic run in fifty ended in another state."}}, "run_times": {"relaxation_and_ground_state": ["The learned potential PET-MAD, first guess at the structure, which DFT may not use (10 atoms): 13 s on 4 vCPUs (AMD EPYC).", "Our DFT code, r²SCAN+rVV10 single point, 2 runs (10 atoms): 15 s (144 k-points, light settings) and 22 s (36 k-points, spin-polarised) on 4 vCPUs (AMD EPYC).", "Our DFT code, r²SCAN+rVV10 single point, 2 runs (10 atoms): 10 s (144 k-points, spin-polarised, light settings) and 12 s (378 k-points) on 16 vCPUs (AMD EPYC).", "Our DFT code, r²SCAN+rVV10 relaxation, 2 runs (10 atoms): 17 s (160 k-points, 6 steps) and 41 s (144 k-points, 15 steps) on 16 vCPUs (AMD EPYC).", "Our DFT code, r²SCAN+rVV10 single point with band energies, 3 runs (10 atoms, 200 k-points): from 10 s (bands at 25 k-points) to 16 s (bands at 274 k-points) on 16 vCPUs (AMD EPYC), summing to 38 s.", "Our DFT code, r²SCAN+rVV10 single point with density of states (10 atoms, 80 k-points, 640-point k-mesh for the density of states): 10 s on 16 vCPUs (AMD EPYC).", "Our DFT code, r²SCAN+rVV10+SOC single point with density of states (10 atoms, 80 k-points, 640-point k-mesh for the density of states): 43 s on 16 vCPUs (AMD EPYC).", "Together these used 49 vCPU-minutes."]}}